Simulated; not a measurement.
{"formula": "Cu2GaSe2S", "space_group": "Cc", "property": "electric field gradients and quadrupole couplings", "method": {"name": "r²SCAN", "program": "dft", "known_error": "In our tests on 74 crystals, 83 quadrupole couplings of various elements lay typically 10% from the measured ones, and within 25% four times in five, though small ones can be far off."}, "notes": ["The gradients are for atoms at rest. Vzz is the tensor's principal value of largest size. A coupling is the size of eQVzz/h, for the isotope's tabulated quadrupole moment Q (Stone, IAEA, INDC(NDS)-0833, 2021). A site's number counts its element's sites in the structure's order."], "caution": "Some of these results are doubtful; see the notes after them.", "structure": {"cell": {"a": 6.703, "b": 11.556, "c": 6.662, "beta": 110.13}, "sites": [["Cu", "4a", 0, 0.0747, 0], ["Cu", "4a", 0.017, 0.2398, 0.5215], ["Ga", "4a", 0.0344, 0.4133, 0.0265], ["Se", "4a", 0.388, 0.0853, 0.1368], ["Se", "4a", 0.3929, 0.2557, 0.6416], ["S", "4a", 0.3959, 0.4179, 0.141]], "relaxed_in": "r²SCAN", "starting_structure": "a calculated one from the Open Quantum Materials Database"}, "values": {"sites": {"Cu1": {"Vzz_1e21_V_per_m2": 1.41, "asymmetry": 0.55, "Vzz_axis": "towards a neighbouring Se", "isotope": "63Cu", "quadrupole_coupling_size_MHz": 7.48, "highest_NQR_line_MHz": 3.92}, "Cu2": {"Vzz_1e21_V_per_m2": -1.96, "asymmetry": 0.84, "Vzz_axis": "at 17° to its shortest bond (to S)", "isotope": "63Cu", "quadrupole_coupling_size_MHz": 10.4, "highest_NQR_line_MHz": 5.81}, "Ga": {"Vzz_1e21_V_per_m2": -2.83, "asymmetry": 0.72, "isotope": "69Ga", "quadrupole_coupling_size_MHz": 11.7, "highest_NQR_line_MHz": 6.34}, "Se1": {"Vzz_1e21_V_per_m2": -14.1, "asymmetry": 0.66}, "Se2": {"Vzz_1e21_V_per_m2": 11.6, "asymmetry": 0.41}, "S": {"Vzz_1e21_V_per_m2": 5.51, "asymmetry": 0.17, "isotope": "33S", "quadrupole_coupling_size_MHz": 9.25, "highest_NQR_line_MHz": 4.65}}}, "ground_state": {"method": "r²SCAN", "program": "dft", "energy_above_hull_meV_per_atom": 0, "magnetic_order": "none"}, "notes_on_the_results": {"notes": ["At Cu1, a coarser mesh of k-points changes the gradient by 6%.", "At Cu2, a coarser mesh of k-points changes the gradient by 6%.", "By Löwdin's projections, Cu1's d orbitals hold 9.70 electrons, and dxy + dx²−y² − (dxz + dyz)/2 − dz² is +0.01, with z along the axis of Vzz; Cu2's d orbitals hold 9.70 electrons, and dxy + dx²−y² − (dxz + dyz)/2 − dz² is −0.01, with z along the axis of Vzz. These counts move charge from anions to cations, so they compare only between sites with like neighbours, and to about 0.03 electron. A positive imbalance makes Vzz more positive, but uneven p orbitals, which aren't counted, often outweigh it.", "At Ga, Se1, Se2 and S, a coarser mesh of k-points may change the gradient by up to a quarter, or by 0.04 × 10²¹ V/m² where it is small.", "Where the asymmetry is near 1, Vzz's sign and axis say little."]}, "run_times": {"this_property": ["r²SCAN single point with electric field gradients, 2 runs (12 atoms): 32 s (448 k-points) and 65 s (900 k-points) on 16 vCPUs (AMD EPYC).", "r²SCAN single point (12 atoms, 448 k-points): 39 s on 16 vCPUs (AMD EPYC).", "Together these used 36 vCPU-minutes."]}}